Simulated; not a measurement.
{"formula": "Ca(OH)Br", "space_group": "P6_3mc", "property": "relaxed structure and formation energy", "method": {"name": "r²SCAN", "program": "dft", "known_error": "On oxides and halides in our tests, it missed measured formation enthalpies by 0.07 eV per atom and volumes by 1% on average. Its competing phases and elements may have used any of our builds. Put on one zero, their energies agreed within 0.13 meV per atom in nine of ten, but about one magnetic run in fifty ended in another state."}, "notes": ["A learned potential took the relaxation's first steps, and DFT finished it. No distortion of lower symmetry was looked for, except any that an order of spins or orbitals brings, so the crystal may be unstable against one.", "The hull is built from a list of measured and predicted phases of these elements, in the same method. Most of those were relaxed by a learned potential and then loosely by DFT, which in a few left the potential's cell as it was.", "The formation energy leaves out zero-point energy, which matters with so much hydrogen.", "The formation energy is relative to fcc Ca, O₂ molecules, H₂ molecules and solid Br₂.", "Our list of phases has no other structure of this formula, so none was compared.", "The gap in r²SCAN is typically 20 to 30% too narrow, by our tests."], "structure": {"cell": {"a": 3.928, "c": 10.375}, "sites": [["Ca", "2b", "1/3", "2/3", 0], ["O", "2a", 0, 0, 0.0596], ["H", "2a", 0, 0, 0.1529], ["Br", "2b", "1/3", "2/3", 0.3094]], "relaxed_in": "r²SCAN", "before_relaxation": {"source": "a calculated one from the Open Quantum Materials Database", "space_group": "P6_3mc", "cell": {"a": 3.913, "c": 10.491}, "sites": [["Ca", "2b", "1/3", "2/3", 0], ["O", "2a", 0, 0, 0.0608], ["H", "2a", 0, 0, 0.1543], ["Br", "2b", "1/3", "2/3", 0.3121]]}}, "values": {"formation_energy_eV_per_atom": -2.185, "energy_above_hull_meV_per_atom": 0, "cohesive_energy_eV_per_atom": 4.33, "band_gap_eV": 5.2, "gap_is_direct": true, "least_direct_gap_eV": 5.2, "density_g_per_cm3": 3.28, "volume_Å3_per_atom": 17.33, "magnetic_order": "none", "dimensions_of_bonding": 3, "is_polar": true, "nearest_neighbours_Å": {"O–H": 0.97, "Ca–O": 2.35, "H–Br": 2.79}, "neighbours": {"Ca": "3 O at 2.35 Å and 4 Br (3 at 3.01 and 1 at 3.21 Å)", "O": "1 H at 0.97 Å and 3 Ca at 2.35 Å", "H": "1 O at 0.97 Å, facing 3 Br at 2.79 Å (O–H···Br 126°)", "Br": "3 H at 2.79 Å (bonded to other atoms) and 4 Ca (3 at 3.01 and 1 at 3.21 Å)"}, "shortest_distances_of_other_pairs_Å": {"Ca–Ca": 3.93}, "lowest_mixture_of_other_formulas": [{"formula": "Ca(OH)2", "space_group": "P-3m1", "share_of_atoms": 0.625, "formation_energy_eV_per_atom": -2.018, "structure_is_from": "the Materials Project"}, {"formula": "CaBr2", "space_group": "R-3m", "share_of_atoms": 0.375, "formation_energy_eV_per_atom": -2.313, "structure_is_from": "Alexandria"}], "energy_above_that_mixture_meV_per_atom": -57}, "notes_on_the_results": {"notes": ["Through its 3 O and 4 Br, Ca shares edges with 6 Ca, and corners with 6 Ca.", "The CaBr₂ in the mixture lies 8 meV per atom below a measured form, which is in space group Pnnm (COD 4031227).", "The relaxed crystal is itself among the listed phases, one from OQMD.", "No moments survive from a start with parallel spins.", "The band gap is direct, at Γ."]}, "run_times": {"relaxation_and_ground_state": ["The learned potential PET-MAD, first guess at the structure, which DFT may not use (8 atoms): 11 s on 4 vCPUs (AMD EPYC).", "r²SCAN single point, 2 runs (8 atoms): 8 s (400 k-points) and 10 s (108 k-points, spin-polarised) on 4 vCPUs (AMD EPYC).", "r²SCAN relaxation (8 atoms, 108 k-points, 5 steps): 6 s on 4 vCPUs (AMD EPYC).", "r²SCAN single point with band energies, 2 runs (8 atoms, 108 k-points): 6 s (bands at 3 k-points) and 11 s (bands at 63 k-points) on 4 vCPUs (AMD EPYC).", "Together these used 3.5 vCPU-minutes."]}}